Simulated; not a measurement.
{"formula": "CaYPd2P2", "space_group": "P-3m1", "property": "electric field gradients and quadrupole couplings", "method": {"name": "r²SCAN", "program": "dft", "known_error": "In our tests on 74 crystals, 83 quadrupole couplings of various elements lay typically 10% from the measured ones, and within 25% four times in five, though small ones can be far off."}, "notes": ["The gradients are for atoms at rest. Vzz is the tensor's principal value of largest size. A coupling is the size of eQVzz/h, for the isotope's tabulated quadrupole moment Q (Stone, IAEA, INDC(NDS)-0833, 2021)."], "caution": "Some of these results are doubtful; see the notes after them.", "structure": {"cell": {"a": 4.111, "c": 7.912}, "sites": [["Ca", "1a", 0, 0, 0], ["Y", "1b", 0, 0, 0.5], ["Pd", "2d", "1/3", "2/3", 0.2547], ["P", "2d", "1/3", "2/3", 0.7379]], "relaxed_in": "r²SCAN", "starting_structure": "a guess, made by putting other elements into a structure that a learned potential had relaxed, and scaling its cell"}, "values": {"sites": {"Ca": {"Vzz_1e21_V_per_m2": -0.78, "asymmetry": 0.0, "Vzz_axis": "along c", "isotope": "43Ca", "quadrupole_coupling_size_MHz": 0.772, "highest_NQR_line_MHz": 0.165}, "Y": {"Vzz_1e21_V_per_m2": -0.41, "asymmetry": 0.0}, "Pd": {"Vzz_1e21_V_per_m2": null}, "P": {"Vzz_1e21_V_per_m2": -3.28, "asymmetry": 0.0}}}, "ground_state": {"method": "r²SCAN", "program": "dft", "energy_above_hull_meV_per_atom": 0, "magnetic_order": "none"}, "notes_on_the_results": {"notes": ["In 10²¹ V/m², Vzz comes out as +12.8 (asymmetry 0.00) at Pd. That isn't given as a value, since it's what is left of large parts that cancel, on which our codes have disagreed.", "At Y and P, a coarser mesh of k-points may change the gradient by up to a quarter, or by 0.04 × 10²¹ V/m² where it is small."]}, "run_times": {"this_property": ["r²SCAN single point with electric field gradients (6 atoms, 4,400 k-points): 11 s on 16 vCPUs (AMD EPYC).", "r²SCAN single point with electric field gradients (6 atoms, 1,944 k-points): 17 s on 4 vCPUs (AMD EPYC).", "Together these used 4.1 vCPU-minutes."]}}